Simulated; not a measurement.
{"formula": "La2YSi2", "space_group": "P4/mbm", "property": "surface energy and work function", "of": {"face": "(0 0 1)", "terminations": ["2 La, with YSi2 at 2.27 Å beneath it as cut", "YSi2, with 2 La at 2.27 Å beneath it as cut"]}, "method": {"name": "r²SCAN on a slab", "program": "dft", "known_error": "In our r²SCAN tests on four faces of Fe and Ni, work functions were 0.25 to 1.0 eV too low, and Fe's mean surface energy matched measurement; other magnets' are untested."}, "notes": ["The slab was started in the crystal's magnetic order, and no other was tried at the face.", "The surface stress is rough: in our test on one face of a metal, it went from 0.8 to 1.9 N/m with the mesh and the thickness.", "The cut breaks 20.2 La–Si (3.23 Å) and 13.4 La–Y (3.64 Å) bonds per nm², for the two new faces together.", "The slab's two sides differ, so its energy and stress are their means, and any pair of numbers is in the order of the terminations.", "The slab is bare and stoichiometric. A learned potential (PET-OMat) chose its cut and starting positions, from which r²SCAN relaxed it, with its middle held. A reconstruction may have been missed, and no other thickness was tried."], "caution": "The crystal's structure or ground state is in some doubt; see the notes after the results.", "values": {"mean_surface_energy_J_per_m2": 1.21, "work_function_eV": [3.02, 3.35], "mean_tensile_surface_stress_averaged_over_directions_N_per_m": 1.7, "outer_atoms_move_out_from_slab_middle_A": [{"La": -0.14}, {"Y": 0.32, "Si": -0.08}]}, "structure": {"cell": {"a": 7.717, "c": 4.545}, "sites": [["La", "4g", 0.1766, 0.6766, 0], ["Y", "2b", 0, 0, 0.5], ["Si", "4h", 0.3867, 0.8867, 0.5]], "relaxed_in": "r²SCAN", "starting_structure": "a guess, made by putting other elements into another crystal's structure, and relaxing or resizing it with learned potentials", "slab": {"atoms": 30, "thickness_A": 13.6, "surface_cell": {"a": 7.72, "b": 7.72, "gamma": 90.0}}}, "ground_state": {"method": "r²SCAN", "program": "dft", "energy_above_hull_meV_per_atom": 0, "magnetic_order": "ferromagnetic", "kind_of_order_is_decided_in_this_method": false}, "notes_on_the_results": {"notes": ["The remaining notes are on the crystal's structure and ground state.", "The magnetic order is undecided, since the lowest states are too close to rank with confidence. DFT often gives a metal weak moments that the real one lacks, so this one's may not be real."]}, "run_times": {"this_property": ["The learned potential PET-OMat, first guess at the structure, which DFT may not use (10 atoms): 13 s on 4 vCPUs (AMD EPYC).", "The learned potential PET-OMat, screening and relaxations of candidate slabs, 4 runs (at most 96 atoms): from 30 s (1 face) to 3.1 min (12 faces) on 16 vCPUs, summing to 4.7 min.", "r²SCAN relaxation in a fixed cell, 5 runs (spin-polarised, cell with vacuum): from 2.1 min (30 atoms, 25 k-points, 4 steps) to 11 min (40 atoms, 24 k-points, 6 steps) on 16 vCPUs (Intel Xeon), summing to 27 min.", "r²SCAN single point, 9 runs (spin-polarised): from 58 s (10 atoms, 756 k-points) to 14 min (40 atoms, 48 k-points, cell with vacuum) on 16 vCPUs, summing to 29 min.", "Together these used 16 vCPU-hours.", "These runs were for 5 cuts of its faces together."]}}